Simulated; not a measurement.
{"material": "TaV₂ on BAs(001)", "family": "metallic compounds on III–V and II–VI semiconductors", "design": {"semiconductor": "BAs", "face": "(001)", "contact": "TaV2"}, "name": "TaV₂ on BAs(001)", "semiconductor": "BAs", "semiconductor_face": "(001)", "contact": "TaV2", "contact_structure": "relaxed from COD 1527465", "contact_space_group": "Fd-3m", "spin": "none, so any magnetic order is left out", "terminating_element": null, "segregated_element": null, "method": "Periodic cells of alternating semiconductor and contact, each with two interfaces and its own orientation of the contact, which takes the strain. The learned potential PET-MAD chose each cell's endings and arrangement. Our DFT code then relaxed all but the semiconductor's middle in r²SCAN (PAW, 480 eV). A barrier joins r²SCAN's Fermi level to the bulk's HSE06 band edges through the electrostatic potential in that middle, with spin–orbit coupling in the valence edge. It and the interface energy are means of the cell's two interfaces. The interface energy is against the bulk semiconductor and the strained contact, whose strain energy is the learned potential's, at the chemical potentials given, which are in the middle of any range that is left free, and against the pure element for any added atoms. That with no reservoir has each cell at the potentials that favour it least, of those that the two crystals allow. A relaxation has settled once its forces are under 0.12 eV/Å and the next step promises under 0.03 eV, or once they are under 0.35 eV/Å and two steps have gained under 0.03 eV.", "check_against_measurements": {"summary": "This method failed its comparison with measurements on such contacts. Against 47 published barriers of cleanly laid contacts on III–V crystals, nearly all pure metals and two on an antimony-covered face, it was 0.30 eV off (root mean square), and 0.19 eV too low on average. The difference between two contacts on one crystal was 0.22 eV off, which is worse than the 0.17 eV of predicting none, though the difference between two semiconductors under one metal did beat that. These compounds, the ordered alloys and interface energies are unchecked. So these values are this method's, and aren't known to be a real contact's.", "properties": {}}, "notes": ["arsenic's chemical potential is against its layers as r²SCAN relaxed them, which lie much further apart than in grey arsenic", "every interface is clean and at 0 K; the search lets the outer 3 to 4 Å of each crystal mix, which for a reactive metal can take up most or all of the contact, as that may be only 11 Å thick", "the search is short and can miss the lowest arrangement, and the barriers have no image lowering or band bending", "the k-mesh is shifted to leave out the zone's centre, so states at a band's very edge aren't sampled; a negative barrier means that the Fermi level lies in the band, and its size is rough", "VASP supplied the band edges' small steps from the k-mesh to the true extrema, and the spin–orbit shift"], "caution": "Some of these results are doubtful; see the notes after them.", "electron_barrier_eV": 0.75, "hole_barrier_eV": 1.01, "hse06_band_gap_eV": 1.76, "interface_energy_J_per_m2": 0.8, "interface_energy_with_no_reservoir_J_per_m2": 0.87, "values_are": "means over the cells", "cells_without_a_result": 0, "barrier_standard_error_eV": 0.12, "barrier_standard_error_is": "from the difference between a cell's two interfaces", "chemical_potentials_against_the_elements_eV": {"B": -0.1, "As": -0.1, "Ta": -0.18, "V": -0.09}, "cells": [{"contact_face": "(110)", "contact_strains_percent": [1.1, -4.7], "area_angstrom2": 68.7, "formula": "As49B47Ta21V40", "electron_barrier_eV": 0.73, "hole_barrier_eV": 1.03, "interface_energy_J_per_m2": 0.88, "rough_electron_barriers_at_the_semiconductors_upper_and_lower_faces_from_the_field_in_its_middle_eV": [0.53, 0.94], "depth_of_the_deepest_atom_whose_bonding_differs_from_the_bulks_angstrom": 3.6, "k_mesh": [4, 4, 1], "largest_force_eV_per_angstrom": 0.129, "relaxation_settled": true, "thickest_mixed_layer_angstrom": 1.8, "contact_atoms": 61, "contact_atoms_over_3.6_angstrom_from_the_semiconductors": 34, "structure_from_the_learned_potential": {"lattice_angstrom": [[6.769, 0.0, 0.0], [0.0, 10.154, 0.0], [-2.452, -4.181, 32.012]], "species": ["V", "V", "V", "V", "Ta", "V", "Ta", "Ta", "V", "Ta", "V", "V", "B", "As", "V", "V", "As", "As", "V", "As", "As", "As", "As", "B", "B", "B", "B", "B", "B", "As", "As", "As", "As", "As", "As", "B", "B", "B", "B", "B", "B", "As", "As", "As", "As", "As", "As", "B", "B", "B", "B", "B", "B", "As", "As", "As", "As", "As", "As", "B", "B", "B", "B", "B", "B", "As", "As", "As", "As", "As", "As", "B", "B", "B", "B", "B", "B", "As", "As", "As", "As", "As", "As", "B", "B", "B", "B", "B", "B", "As", "As", "As", "As", "As", "As", "B", "B", "B", "B", "B", "B", "As", "As", "As", "As", "As", "As", "Ta", "V", "B", "B", "B", "B", "V", "V", "Ta", "Ta", "V", "V", "Ta", "Ta", "V", "V", "V", "V", "Ta", "Ta", "Ta", "V", "V", "Ta", "V", "V", "V", "V", "V", "V", "Ta", "Ta", "Ta", "Ta", "V", "V", "V", "V", "V", "V", "V", "V", "Ta", "Ta", "Ta", "Ta", "V", "V", "V", "V"], "cartesian_positions_angstrom": [[5.412, 1.786, -13.017], [1.929, 4.357, -12.88], [5.344, 6.867, -12.734], [1.952, 9.442, -12.661], [4.489, 4.33, -11.695], [0.321, 8.065, -11.552], [4.481, 9.413, -11.521], [2.623, 1.859, -11.535], [0.325, 5.553, -11.413], [2.839, 6.835, -11.426], [0.188, 0.541, -11.274], [0.294, 3.159, -11.115], [2.285, 4.182, -10.873], [4.983, 1.954, -10.751], [5.349, 6.634, -10.028], [1.906, 9.638, -9.915], [6.375, 8.844, -9.364], [3.283, 5.095, -9.245], [1.371, 6.956, -9.159], [3.591, 8.231, -9.161], [6.762, 4.79, -9.058], [0.188, 1.714, -8.928], [3.241, 1.392, -8.888], [5.05, 5.062, -7.891], [5.09, 1.616, -7.827], [1.664, 5.109, -7.826], [1.713, 8.519, -7.787], [5.079, 8.459, -7.756], [1.712, 1.733, -7.611], [5.028, 3.359, -6.653], [5.121, 6.735, -6.627], [5.073, 10.147, -6.562], [1.699, 6.798, -6.559], [1.692, -0.0, -6.518], [1.703, 3.446, -6.538], [3.397, -0.006, -5.355], [3.393, 3.405, -5.38], [3.431, 6.774, -5.406], [-0.017, -0.028, -5.357], [-0.033, 3.411, -5.418], [-0.004, 6.761, -5.374], [3.385, 1.703, -4.186], [3.398, 5.083, -4.189], [3.395, 8.459, -4.185], [-0.006, 1.701, -4.203], [-0.008, 5.07, -4.186], [-0.006, 8.452, -4.174], [5.077, 8.461, -2.992], [5.077, 1.692, -2.992], [5.077, 5.077, -2.992], [1.692, 8.461, -2.992], [1.692, 1.692, -2.992], [1.692, 5.077, -2.992], [5.077, 0.0, -1.795], [5.077, 3.384, -1.795], [5.077, 6.769, -1.795], [1.692, 0.0, -1.795], [1.692, 3.384, -1.795], [1.692, 6.769, -1.795], [0.0, 6.769, -0.598], [0.0, 0.0, -0.598], [0.0, 3.384, -0.598], [3.384, 6.769, -0.598], [3.384, 0.0, -0.598], [3.384, 3.384, -0.598], [0.0, 8.461, 0.598], [0.0, 1.692, 0.598], [0.0, 5.077, 0.598], [3.384, 8.461, 0.598], [3.384, 1.692, 0.598], [3.384, 5.077, 0.598], [1.692, 5.077, 1.795], [1.692, 8.461, 1.795], [1.692, 1.692, 1.795], [5.077, 5.077, 1.795], [5.077, 8.461, 1.795], [5.077, 1.692, 1.795], [1.692, 6.769, 2.992], [1.692, 0.0, 2.992], [1.692, 3.384, 2.992], [5.077, 6.769, 2.992], [5.077, 0.0, 2.992], [5.077, 3.384, 2.992], [3.385, 3.359, 4.2], [3.385, 6.77, 4.203], [3.392, 0.021, 4.193], [-0.005, 3.368, 4.178], [0.001, 6.773, 4.189], [-0.007, 0.012, 4.162], [3.412, 5.067, 5.377], [3.379, 8.476, 5.386], [3.382, 1.686, 5.42], [0.019, 5.057, 5.371], [-0.01, 8.49, 5.339], [-0.022, 1.682, 5.355], [1.66, 1.641, 6.526], [5.099, 8.526, 6.584], [5.075, 1.715, 6.613], [1.648, 8.494, 6.581], [5.208, 5.064, 6.653], [1.645, 5.002, 6.666], [1.375, 6.805, 7.767], [1.567, 3.198, 7.816], [1.534, 0.038, 7.803], [5.087, 0.035, 7.818], [5.348, 6.955, 7.901], [5.322, 3.301, 7.928], [3.468, 5.144, 8.12], [3.275, 8.406, 8.278], [6.66, -0.006, 9.264], [2.564, 6.868, 9.471], [2.682, 3.055, 9.529], [6.519, 5.171, 9.92], [4.608, 1.462, 10.051], [4.737, 9.131, 10.108], [0.284, 2.82, 10.206], [0.382, 7.579, 10.204], [4.628, 6.488, 10.224], [4.604, 3.974, 10.273], [2.096, 0.265, 10.338], [1.989, 5.083, 10.638], [2.896, 7.836, 11.42], [6.322, 0.172, 11.443], [2.911, 2.643, 11.605], [6.227, 5.232, 11.859], [5.432, 7.792, 12.782], [3.779, 0.165, 12.776], [5.432, 2.678, 12.816], [1.225, 9.045, 12.759], [1.188, 1.413, 12.815], [3.735, 5.233, 12.905], [1.228, 6.544, 12.923], [1.195, 3.914, 12.98], [6.293, 0.156, 14.083], [6.269, 5.24, 14.207], [2.91, 2.67, 14.158], [2.912, 7.798, 14.089], [2.066, 0.159, 15.363], [2.057, 5.232, 15.45], [0.356, 7.785, 15.378], [0.363, 2.689, 15.423], [4.59, 3.956, 15.435], [4.599, 9.05, 15.358], [4.598, 1.424, 15.385], [4.593, 6.508, 15.412], [2.909, 2.698, 16.707], [2.898, 7.768, 16.609], [6.282, 5.234, 16.73], [6.282, 0.162, 16.631], [5.452, 2.693, 17.983], [5.444, 7.778, 17.955], [3.748, 0.163, 17.937], [3.751, 5.223, 18.005], [1.162, 6.49, 17.975], [1.228, 1.439, 17.939], [1.204, 3.972, 18.038], [1.193, 9.041, 17.877]]}, "structure_relaxed_in_r2scan": {"lattice_angstrom": [[6.769, 0.0, 0.0], [0.0, 10.154, 0.0], [-2.57, -4.243, 32.119]], "species": ["V", "V", "V", "V", "Ta", "V", "Ta", "Ta", "V", "Ta", "V", "V", "B", "As", "V", "V", "As", "As", "V", "As", "As", "As", "As", "B", "B", "B", "B", "B", "B", "As", "As", "As", "As", "As", "As", "B", "B", "B", "B", "B", "B", "As", "As", "As", "As", "As", "As", "B", "B", "B", "B", "B", "B", "As", "As", "As", "As", "As", "As", "B", "B", "B", "B", "B", "B", "As", "As", "As", "As", "As", "As", "B", "B", "B", "B", "B", "B", "As", "As", "As", "As", "As", "As", "B", "B", "B", "B", "B", "B", "As", "As", "As", "As", "As", "As", "B", "B", "B", "B", "B", "B", "As", "As", "As", "As", "As", "As", "Ta", "V", "B", "B", "B", "B", "V", "V", "Ta", "Ta", "V", "V", "Ta", "Ta", "V", "V", "V", "V", "Ta", "Ta", "Ta", "V", "V", "Ta", "V", "V", "V", "V", "V", "V", "Ta", "Ta", "Ta", "Ta", "V", "V", "V", "V", "V", "V", "V", "V", "Ta", "Ta", "Ta", "Ta", "V", "V", "V", "V"], "cartesian_positions_angstrom": [[5.503, 1.82, -13.068], [2.057, 4.387, -12.909], [5.476, 6.901, -12.784], [2.044, 9.455, -12.715], [4.626, 4.36, -11.78], [0.41, 8.146, -11.523], [4.599, 9.436, -11.661], [2.757, 1.864, -11.651], [0.474, 5.586, -11.473], [2.934, 6.846, -11.565], [0.29, 0.574, -11.373], [0.397, 3.182, -11.237], [2.419, 4.178, -10.903], [5.081, 1.984, -10.798], [5.525, 6.721, -10.221], [2.026, 9.644, -10.049], [6.621, 8.717, -9.154], [3.392, 5.081, -9.252], [1.568, 6.974, -9.156], [3.741, 8.257, -9.312], [6.814, 4.808, -9.111], [0.214, 1.637, -8.969], [3.27, 1.409, -8.914], [5.097, 5.032, -7.908], [5.108, 1.593, -7.853], [1.696, 5.114, -7.84], [1.603, 8.537, -7.766], [5.087, 8.475, -7.771], [1.732, 1.732, -7.634], [5.072, 3.344, -6.676], [5.106, 6.739, -6.65], [5.067, 10.135, -6.567], [1.683, 6.808, -6.562], [1.687, 0.015, -6.519], [1.727, 3.448, -6.568], [3.393, -0.008, -5.355], [3.414, 3.399, -5.4], [3.417, 6.767, -5.412], [-0.018, -0.022, -5.355], [-0.01, 3.409, -5.421], [-0.019, 6.756, -5.387], [3.385, 1.702, -4.19], [3.401, 5.074, -4.196], [3.395, 8.453, -4.19], [-0.001, 1.699, -4.202], [-0.008, 5.071, -4.191], [-0.009, 8.449, -4.18], [5.077, 8.461, -2.992], [5.077, 1.692, -2.992], [5.077, 5.077, -2.992], [1.692, 8.461, -2.992], [1.692, 1.692, -2.992], [1.692, 5.077, -2.992], [5.077, 0.0, -1.795], [5.077, 3.384, -1.795], [5.077, 6.769, -1.795], [1.692, 0.0, -1.795], [1.692, 3.384, -1.795], [1.692, 6.769, -1.795], [0.0, 6.769, -0.598], [0.0, 0.0, -0.598], [0.0, 3.384, -0.598], [3.384, 6.769, -0.598], [3.384, 0.0, -0.598], [3.384, 3.384, -0.598], [0.0, 8.461, 0.598], [0.0, 1.692, 0.598], [0.0, 5.077, 0.598], [3.384, 8.461, 0.598], [3.384, 1.692, 0.598], [3.384, 5.077, 0.598], [1.692, 5.077, 1.795], [1.692, 8.461, 1.795], [1.692, 1.692, 1.795], [5.077, 5.077, 1.795], [5.077, 8.461, 1.795], [5.077, 1.692, 1.795], [1.692, 6.769, 2.992], [1.692, 0.0, 2.992], [1.692, 3.384, 2.992], [5.077, 6.769, 2.992], [5.077, 0.0, 2.992], [5.077, 3.384, 2.992], [3.387, 3.357, 4.199], [3.386, 6.772, 4.207], [3.397, 0.012, 4.195], [-0.011, 3.376, 4.188], [0.001, 6.772, 4.192], [-0.006, 0.016, 4.159], [3.387, 5.061, 5.384], [3.394, 8.474, 5.398], [3.392, 1.682, 5.424], [-0.008, 5.067, 5.4], [0.006, 8.491, 5.341], [-0.026, 1.683, 5.372], [1.668, 1.652, 6.527], [5.135, 8.506, 6.577], [5.075, 1.699, 6.648], [1.659, 8.503, 6.561], [5.147, 5.051, 6.646], [1.642, 5.021, 6.625], [1.368, 6.832, 7.781], [1.559, 3.223, 7.808], [1.55, 0.049, 7.808], [5.124, 0.003, 7.835], [5.295, 6.98, 7.954], [5.339, 3.276, 7.982], [3.452, 5.122, 8.129], [3.234, 8.436, 8.391], [6.649, 0.07, 9.277], [2.55, 6.835, 9.494], [2.66, 3.073, 9.516], [6.506, 5.151, 9.915], [4.592, 1.417, 10.119], [4.696, 9.086, 10.191], [0.28, 2.776, 10.21], [0.377, 7.585, 10.251], [4.597, 6.486, 10.263], [4.565, 3.938, 10.315], [2.061, 0.182, 10.353], [1.956, 5.073, 10.624], [2.87, 7.788, 11.466], [6.315, 0.17, 11.471], [2.866, 2.617, 11.59], [6.186, 5.209, 11.853], [5.418, 7.766, 12.796], [3.756, 0.127, 12.775], [5.395, 2.635, 12.816], [1.205, 9.015, 12.78], [1.168, 1.385, 12.831], [3.701, 5.18, 12.913], [1.207, 6.489, 12.93], [1.174, 3.899, 12.976], [6.264, 0.128, 14.097], [6.235, 5.197, 14.23], [2.888, 2.635, 14.172], [2.902, 7.758, 14.104], [2.038, 0.125, 15.388], [2.032, 5.193, 15.47], [0.349, 7.749, 15.406], [0.345, 2.648, 15.451], [4.574, 3.918, 15.477], [4.583, 9.014, 15.377], [4.576, 1.387, 15.411], [4.578, 6.476, 15.438], [2.897, 2.657, 16.736], [2.903, 7.747, 16.656], [6.256, 5.21, 16.764], [6.263, 0.125, 16.666], [5.431, 2.656, 18.032], [5.414, 7.748, 18.009], [3.744, 0.121, 17.983], [3.732, 5.189, 18.037], [1.155, 6.462, 17.985], [1.211, 1.396, 17.97], [1.175, 3.93, 18.056], [1.18, 9.012, 17.913]]}}, {"contact_face": "(100)", "contact_strains_percent": [-4.7, -4.7], "area_angstrom2": 45.8, "formula": "As36B32Ta14V27", "electron_barrier_eV": 0.77, "hole_barrier_eV": 0.99, "interface_energy_J_per_m2": 0.73, "rough_electron_barriers_at_the_semiconductors_upper_and_lower_faces_from_the_field_in_its_middle_eV": [0.9, 0.64], "k_mesh": [4, 4, 1], "largest_force_eV_per_angstrom": 0.05, "relaxation_settled": true, "thickest_mixed_layer_angstrom": 0.6, "contact_atoms": 41, "contact_atoms_over_3.6_angstrom_from_the_semiconductors": 22, "structure_from_the_learned_potential": {"lattice_angstrom": [[6.769, 0.0, 0.0], [0.0, 6.769, 0.0], [-0.599, 0.83, 32.884]], "species": ["V", "V", "V", "V", "Ta", "Ta", "V", "V", "V", "V", "Ta", "Ta", "As", "As", "V", "V", "As", "As", "B", "B", "B", "B", "As", "As", "As", "As", "B", "B", "B", "B", "As", "As", "As", "As", "B", "B", "B", "B", "As", "As", "As", "As", "B", "B", "B", "B", "As", "As", "As", "As", "B", "B", "B", "B", "As", "As", "As", "As", "B", "B", "B", "B", "As", "As", "As", "As", "B", "B", "B", "B", "As", "As", "As", "As", "B", "B", "B", "B", "As", "As", "V", "As", "As", "Ta", "Ta", "V", "V", "V", "V", "Ta", "Ta", "V", "V", "V", "V", "Ta", "Ta", "V", "V", "V", "V", "Ta", "Ta", "V", "V", "V", "V", "Ta", "Ta"], "cartesian_positions_angstrom": [[4.14, 5.211, -13.165], [0.756, 1.827, -13.165], [5.849, 0.145, -13.152], [2.464, 3.529, -13.152], [3.268, 0.964, -12.274], [6.653, 4.348, -12.274], [2.446, 5.242, -11.315], [5.832, 1.857, -11.315], [4.132, 3.515, -11.223], [0.748, 0.13, -11.223], [5.019, 6.059, -10.446], [1.635, 2.675, -10.445], [3.955, 1.581, -9.658], [0.57, 4.966, -9.658], [5.562, 3.489, -9.142], [2.178, 0.104, -9.142], [3.338, 4.624, -8.997], [6.724, 1.24, -8.997], [1.641, 1.693, -7.814], [5.025, 5.077, -7.814], [5.097, 1.712, -7.772], [1.712, 5.097, -7.771], [5.034, 6.764, -6.615], [1.649, 3.38, -6.615], [1.719, 0.013, -6.536], [5.103, 3.397, -6.536], [3.353, 3.382, -5.403], [3.4, 6.773, -5.352], [0.015, 3.388, -5.352], [-0.032, 6.767, -5.403], [3.384, 5.072, -4.186], [3.386, 1.699, -4.184], [0.002, 5.084, -4.184], [-0.001, 1.687, -4.186], [5.077, 1.692, -2.992], [5.077, 5.077, -2.992], [1.692, 1.692, -2.992], [1.692, 5.077, -2.992], [5.077, 3.384, -1.795], [5.077, 6.769, -1.795], [1.692, 3.384, -1.795], [1.692, 6.769, -1.795], [0.0, 6.769, -0.598], [0.0, 3.384, -0.598], [3.384, 6.769, -0.598], [3.384, 3.384, -0.598], [0.0, 1.692, 0.598], [0.0, 5.077, 0.598], [3.384, 1.692, 0.598], [3.384, 5.077, 0.598], [1.692, 5.077, 1.795], [1.692, 1.692, 1.795], [5.077, 5.077, 1.795], [5.077, 1.692, 1.795], [1.692, 6.769, 2.992], [1.692, 3.384, 2.992], [5.077, 6.769, 2.992], [5.077, 3.384, 2.992], [3.382, 3.383, 4.182], [3.382, 6.77, 4.183], [0.003, 3.382, 4.183], [0.0, 6.767, 4.197], [3.373, 5.077, 5.37], [3.381, 1.694, 5.377], [0.014, 5.062, 5.391], [-0.001, 1.702, 5.387], [5.063, 5.064, 6.54], [1.694, 1.693, 6.568], [5.066, 1.736, 6.582], [1.709, 5.05, 6.612], [5.112, 6.76, 7.705], [1.704, 0.016, 7.762], [5.031, 3.423, 7.79], [1.713, 3.334, 7.831], [6.74, 3.377, 8.903], [3.408, 0.012, 8.952], [0.035, 0.069, 8.969], [3.386, 3.373, 9.1], [6.479, 1.735, 10.089], [2.948, 5.111, 10.125], [5.16, 6.33, 10.29], [3.181, 1.36, 10.626], [6.692, 4.498, 10.679], [1.027, 0.014, 11.481], [4.385, 3.506, 11.561], [5.195, 0.99, 12.235], [1.829, 4.307, 12.334], [0.223, 2.636, 12.372], [3.568, 6.068, 12.392], [2.684, 1.813, 13.322], [6.062, 5.215, 13.324], [0.152, 0.953, 14.206], [5.239, 2.631, 14.212], [1.855, 6.019, 14.225], [3.533, 4.343, 14.243], [4.381, 0.125, 15.123], [0.994, 3.497, 15.127], [5.229, 4.349, 16.045], [1.844, 0.96, 16.05], [3.536, 2.653, 16.051], [0.148, 6.04, 16.042], [6.074, 1.809, 16.969], [2.69, 5.194, 16.972], [1.84, 2.655, 17.899], [5.226, 6.041, 17.897], [0.149, 4.349, 17.896], [3.535, 0.965, 17.898], [0.994, 0.114, 18.817], [4.38, 3.499, 18.818]]}, "structure_relaxed_in_r2scan": {"lattice_angstrom": [[6.769, 0.0, 0.0], [0.0, 6.769, 0.0], [-0.533, 0.884, 33.041]], "species": ["V", "V", "V", "V", "Ta", "Ta", "V", "V", "V", "V", "Ta", "Ta", "As", "As", "V", "V", "As", "As", "B", "B", "B", "B", "As", "As", "As", "As", "B", "B", "B", "B", "As", "As", "As", "As", "B", "B", "B", "B", "As", "As", "As", "As", "B", "B", "B", "B", "As", "As", "As", "As", "B", "B", "B", "B", "As", "As", "As", "As", "B", "B", "B", "B", "As", "As", "As", "As", "B", "B", "B", "B", "As", "As", "As", "As", "B", "B", "B", "B", "As", "As", "V", "As", "As", "Ta", "Ta", "V", "V", "V", "V", "Ta", "Ta", "V", "V", "V", "V", "Ta", "Ta", "V", "V", "V", "V", "Ta", "Ta", "V", "V", "V", "V", "Ta", "Ta"], "cartesian_positions_angstrom": [[4.089, 5.155, -13.232], [0.705, 1.77, -13.23], [5.796, 0.087, -13.22], [2.41, 3.472, -13.22], [3.226, 0.914, -12.361], [6.612, 4.298, -12.361], [2.413, 5.182, -11.36], [5.799, 1.797, -11.36], [4.095, 3.467, -11.286], [0.71, 0.083, -11.284], [4.958, 6.01, -10.532], [1.575, 2.626, -10.531], [3.914, 1.526, -9.722], [0.529, 4.911, -9.722], [5.533, 3.418, -9.119], [2.149, 0.035, -9.118], [3.342, 4.584, -9.022], [6.728, 1.201, -9.022], [1.676, 1.701, -7.845], [5.061, 5.084, -7.845], [5.121, 1.721, -7.782], [1.736, 5.106, -7.782], [5.04, 6.768, -6.643], [1.655, 3.384, -6.643], [1.736, 0.038, -6.544], [5.12, 3.422, -6.544], [3.363, 3.389, -5.422], [3.409, 6.771, -5.357], [0.024, 3.387, -5.357], [-0.021, 6.773, -5.422], [3.384, 5.072, -4.191], [3.388, 1.701, -4.192], [0.004, 5.086, -4.192], [-0.0, 1.688, -4.191], [5.077, 1.692, -2.992], [5.077, 5.077, -2.992], [1.692, 1.692, -2.992], [1.692, 5.077, -2.992], [5.077, 3.384, -1.795], [5.077, 6.769, -1.795], [1.692, 3.384, -1.795], [1.692, 6.769, -1.795], [0.0, 6.769, -0.598], [0.0, 3.384, -0.598], [3.384, 6.769, -0.598], [3.384, 3.384, -0.598], [0.0, 1.692, 0.598], [0.0, 5.077, 0.598], [3.384, 1.692, 0.598], [3.384, 5.077, 0.598], [1.692, 5.077, 1.795], [1.692, 1.692, 1.795], [5.077, 5.077, 1.795], [5.077, 1.692, 1.795], [1.692, 6.769, 2.992], [1.692, 3.384, 2.992], [5.077, 6.769, 2.992], [5.077, 3.384, 2.992], [3.382, 3.383, 4.186], [3.381, 6.769, 4.184], [0.003, 3.382, 4.184], [0.002, 6.763, 4.197], [3.372, 5.076, 5.379], [3.382, 1.69, 5.384], [0.009, 5.058, 5.399], [-0.003, 1.698, 5.385], [5.06, 5.06, 6.551], [1.69, 1.687, 6.568], [5.074, 1.72, 6.59], [1.708, 5.05, 6.621], [5.119, 6.748, 7.731], [1.696, 0.016, 7.779], [5.035, 3.413, 7.796], [1.71, 3.327, 7.836], [6.743, 3.375, 8.912], [3.391, 0.01, 8.964], [0.038, 0.028, 8.999], [3.38, 3.325, 9.12], [6.445, 1.76, 10.113], [2.903, 5.101, 10.137], [5.118, 6.362, 10.314], [3.121, 1.391, 10.624], [6.66, 4.51, 10.669], [0.974, 0.072, 11.524], [4.358, 3.552, 11.597], [5.172, 1.014, 12.268], [1.812, 4.355, 12.362], [0.2, 2.682, 12.398], [3.559, 6.063, 12.414], [2.704, 1.819, 13.378], [6.065, 5.224, 13.371], [0.158, 0.984, 14.224], [5.243, 2.656, 14.241], [1.848, 6.045, 14.251], [3.545, 4.374, 14.267], [4.395, 0.128, 15.159], [1.009, 3.504, 15.162], [5.244, 4.355, 16.102], [1.858, 0.964, 16.094], [3.553, 2.656, 16.097], [0.16, 6.043, 16.092], [6.091, 1.808, 17.028], [2.702, 5.196, 17.03], [1.861, 2.652, 17.963], [5.246, 6.034, 17.967], [0.166, 4.347, 17.963], [3.552, 0.966, 17.965], [1.014, 0.108, 18.9], [4.399, 3.494, 18.899]]}}], "notes_on_the_results": {"notes": ["in cell 2 the two interfaces together are rich in the semiconductor's anions, as the search could choose among a face's endings and add atoms; a real contact with fewer to draw on could have another barrier", "in 1 of its 2 cells the two crystals have mixed, so the interface isn't abrupt: the barrier there is that of the mixed layer found, and not of the contact's own crystal and face, and the interface energy includes the heat of that reaction, as far as this thin cell and short search let it go", "the search could add or remove atoms at the chemical potentials given, as if from a reservoir, and the interface energy includes what that gained; had the two crystals been their only source, with pure elements left over, the same cells would give 0.87 J/m², or less if those elements reacted in turn"]}, "run_times": ["structure search with the learned potential PET-MAD, 3 runs (109 to 157 atoms): 824 to 902 s each on 16 vCPUs (AMD EPYC).", "r²SCAN relaxation in our DFT code, 2 runs (109 to 157 atoms): 137 to 367 s each on 16 vCPUs (AMD EPYC).", "r²SCAN single point in our DFT code (157 atoms): 1,411 s on 16 vCPUs (AMD EPYC).", "r²SCAN single point in our DFT code (109 atoms): 106 s on 16 vCPUs (AMD EPYC)."]}